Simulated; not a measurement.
{"subject": "A step of wet etching: the Si–O bond of Si(OH)F₂–OSiH₃, attacked in water by HF, with 2 further water molecules", "context": "The cluster is a free molecule that stands for one site of SiO₂, with no lattice to hold it. The etchant is met in dilute HF. Clusters and etchants are crossed systematically, so this needn't be a workable etch, and one step's rate isn't a film's etch rate.", "cluster_smiles": "O[Si:1](F)(F)[O:2][SiH3]", "etchant_smiles": "[FH:3]", "numbered_atoms": "1 is the centre, 2 leaves it, and 3 or an atom like it attacks. Protons on N, O, S and halogens are free to move, so the names are of the starting forms.", "total_charge": 0, "method": {"search": "A learned potential (OrbMol-v2), with a correction for the solvent that we fitted to DFT, searched at random for the complexes, intermediates and saddles, with protons passing directly or by way of the other molecules. It kept only paths on which the named etchant breaks the named bond, though a water may bind the centre too, and which leave the cluster's other bonds whole. So an attack by another of the molecules, on another bond or on a capping group may be faster. Most of that search ran on a quicker network that we taught to copy the potential, which then refined the lowest. All structures are closed shells, so no path by way of radicals, or of the solid's own electrons and holes, was searched.", "structures_and_vibrations": "B3LYP-D4 in PySCF, in a C-PCM continuum of water with SMD's radii (but at least 2 Å for metals), then converged the lowest candidates, followed each saddle downhill to both its ends by relaxations in short steps, and gave the vibrations, by differences of its forces. Its basis is def2-SVP on H to F, and def2-TZVP on heavier atoms without the main groups' f functions, with diffuse functions on N, chalcogens and halogens. Every structure, vibration and energy here is from DFT or beyond. ", "energies": "Final energies are single points by PySCF, in the def2-TZVPD basis with density fitting, in SMD's continuum of water at 25 °C, with SMD18's radii for Br and I and at least 2 Å for each metal. Elements past Kr have def2's scalar-relativistic core potentials, and there is no other relativity, no spin–orbit coupling and no counterpoise correction. The second continuum is C-PCM, with 1.2 times the van der Waals radii (1.32 Å for H, and at least 2.4 Å for metals) and no surface tensions. The values in a vacuum are on the same structures. There most ions with two or more negative charges don't bind their last electrons, which only the basis holds in. CCSD(T) is a composite estimate of its basis limit in a vacuum, with ωB97M-V's solvation energy added: Hartree–Fock in quadruple zeta, MP2's correlation extrapolated from triple and quadruple zeta (both by PySCF), and Psi4's DLPNO-CCSD(T) less its local MP2 in triple zeta, with its normal cut-offs, but for a tight one on pairs and looser ones on triples. The bases are jun-cc-pV(n+d)Z for H, B to F and Al to Cl, cc-pwCVnZ for the d block, and aug-cc-pwCVnZ less its highest diffuse shell for the heavier p block, with core potentials from Cu on. The d block's outer cores and the heavier p block's d shells are correlated, and other cores are frozen. On 14 small reactions of ours, the local approximation was 0.014 eV (0.6% of their mean size) from canonical CCSD(T) on average, and at most 0.04 eV (3%), and bound every complex a little too weakly.", "charges_and_bond_orders": "Charges, Wiberg's bond orders (both in intrinsic atomic orbitals) and frontier levels are ωB97M-V's in SMD. Atoms are numbered by their lines in that point's own structure, and angles are in degrees.", "free_energies": "A free energy adds to each method's energy the zero-point and thermal terms of a rigid rotor and harmonic oscillator, with Grimme's free-rotor entropy for soft modes, at 1 mol/L. Each state is the lowest arrangement that was found for it, with no symmetry number or entropy of conformers, so values are for one bond. Changes of conformer and of hydrogen bonds, the moves of protons away from an intermediate's centre or within the reactants' and products' complexes, and a metal's uptake of water are all taken to be fast.", "barriers_and_rates": "The barrier is the largest rise in free energy along the path, from the separate reactants, their complex, or any intermediate that is reached before that rise's top. B3LYP-D4, with estimated thermal terms, judges which minima off the path are so reached. But where such a minimum seemed deep enough to raise the barrier, and its way in lay within about 30 kJ/mol of that top, ωB97M-V at 25 °C settles it for all methods. Every method's barrier is along the path that is lowest by ωB97M-V, which needn't be its own lowest. Rates are Eyring's, with no tunnelling or recrossing. The continuum is that of pure water at 25 °C at every temperature, which is a rough stand-in for a hot or concentrated bath, and its own entropy is counted in the energy. Bringing molecules together costs a gas's entropy here, so a barrier from the separate reactants probably grows too fast with temperature, by roughly 15 kJ/mol in 100 K, and these rates give no reliable activation energy."}, "known_errors": "These calculations missed their check against measurements, in every method. On 31 measured rates of molecules in water, ωB97M-V's barriers are 13 kJ/mol (17%) off on average, which is over a hundredfold in rate. It orders 49 of 53 clearly different pairs of molecules' rates rightly, but its differences are about as far off as the measured ones are large. Against 19 etch rates of Si, Ge and their compounds, each taken as one site's barrier, it's 27 kJ/mol (30%) off, and orders only 16 of 21 clear pairs rightly, so it doesn't predict selectivities. Its 22 activation energies are 30 kJ/mol (51%) too low on average. No molecule tested an oxidation, fluoride's attack on Si, or any bond of Si or Ge but Si–O, and nothing tested HfO₂, ZrO₂, a low-k film or any III–V compound but AlN. For Si–O bonds, ωB97M-V's barriers are 13 kJ/mol (19%) too high on average for four methylsiloxanes with H₃O⁺ and OH⁻, but 30 (30%) too low against six etch rates of silica. In our own tests, three new searches in place of the one, with an earlier and less thorough way of following them up, moved 102 barriers by 4 kJ/mol (6%) on average, 13 of them by over 10, and by at most 26. Converging and vibrating the structures again in a triple-zeta basis on every atom moved 21 smaller cases' barriers by 1.2 kJ/mol (1.4%) on average, and by at most 4. The forces leave out the grid's response. Adding it, on a finer grid, moved 34 structures' free energies by 0.3 kJ/mol on average (0.4% of a typical barrier), and by at most 3.", "separate_reactants": {"about": "The zero of every level is the cluster alone at 1 mol/L, and the etchant together with its waters at 1 mol/L, each in the continuum.", "cluster": {"centre": "Si2", "centre's_charge": 2.09, "centre's_neighbours": [{"atoms": "Si2–O5", "group": "O(Si), which leaves", "length_ang": 1.585, "bond_order": 0.78, "charge": -1.02, "hydrogen_bonds_accepted": 0}, {"atoms": "Si2–O1", "group": "OH", "length_ang": 1.609, "bond_order": 0.79, "charge": -0.91, "hydrogen_bonds_accepted": 0, "angle_from_the_leaving_atom": 111}, {"atoms": "Si2–F3", "group": "F", "length_ang": 1.598, "bond_order": 0.64, "charge": -0.58, "hydrogen_bonds_accepted": 0, "angle_from_the_leaving_atom": 110}, {"atoms": "Si2–F4", "group": "F", "length_ang": 1.598, "bond_order": 0.64, "charge": -0.58, "hydrogen_bonds_accepted": 0, "angle_from_the_leaving_atom": 110}], "highest_filled_eV": -11.554, "lowest_empty_eV": 0.622, "imaginary_modes_counted_as_real_per_cm": ["61i"]}, "etchant_with_its_waters": {"molecules": "HF + 2 H₂O", "highest_filled_eV": -11.916}}, "mechanism": "associative: the centre takes a new group, and the bond breaks afterwards", "lowest_path_found": [{"point": "the reactants' complex", "molecules": "Si₂H₄O₂F₂ + HF + 2 H₂O", "free_energy_at_25_C_kJ_per_mol": {"ωB97M-V": 19.7, "PBE0-D3(BJ)": 15.0, "r²SCAN-D4": 12.4, "LC-ωPBE-D3(BJ)": 21.4, "CCSD(T)": 22.5, "ωB97M-V in C-PCM": 22.4}, "energy_without_thermal_terms_by_ωB97M-V_kJ_per_mol": -30.5, "centre": "Si2", "centre's_charge": 2.08, "centre's_neighbours": [{"atoms": "Si2–O5", "group": "O(Si), which leaves", "length_ang": 1.593, "bond_order": 0.77, "charge": -1.02, "hydrogen_bonds_accepted": 0}, {"atoms": "Si2–O1", "group": "OH", "length_ang": 1.599, "bond_order": 0.81, "charge": -0.92, "hydrogen_bonds_accepted": 1, "angle_from_the_leaving_atom": 112}, {"atoms": "Si2–F3", "group": "F", "length_ang": 1.6, "bond_order": 0.64, "charge": -0.58, "hydrogen_bonds_accepted": 0, "angle_from_the_leaving_atom": 109}, {"atoms": "Si2–F4", "group": "F", "length_ang": 1.599, "bond_order": 0.64, "charge": -0.58, "hydrogen_bonds_accepted": 0, "angle_from_the_leaving_atom": 110}], "imaginary_modes_counted_as_real_per_cm": ["18i"]}, {"point": "saddle 1", "what": "Between the two ends of its descents, Si2–F7 forms and H14 moves from F7 to O8.", "unstable_mode_per_cm": "229i", "that_mode_mostly_changes": ["Si2–F7", "F7–H14", "O8–H14"], "free_energy_at_25_C_kJ_per_mol": {"ωB97M-V": 35.4, "PBE0-D3(BJ)": 38.6, "r²SCAN-D4": 27.3, "LC-ωPBE-D3(BJ)": 39.8, "CCSD(T)": 47.7, "ωB97M-V in C-PCM": 47.9}, "energy_without_thermal_terms_by_ωB97M-V_kJ_per_mol": -21.9, "centre": "Si2", "centre's_charge": 2.02, "centre's_neighbours": [{"atoms": "Si2–O5", "group": "O(Si), which leaves", "length_ang": 1.613, "bond_order": 0.75, "charge": -1.02, "hydrogen_bonds_accepted": 0}, {"atoms": "Si2–O1", "group": "OH", "length_ang": 1.626, "bond_order": 0.78, "charge": -0.91, "hydrogen_bonds_accepted": 0, "angle_from_the_leaving_atom": 122}, {"atoms": "Si2–F3", "group": "F", "length_ang": 1.627, "bond_order": 0.59, "charge": -0.61, "hydrogen_bonds_accepted": 0, "angle_from_the_leaving_atom": 100}, {"atoms": "Si2–F4", "group": "F", "length_ang": 1.614, "bond_order": 0.61, "charge": -0.57, "hydrogen_bonds_accepted": 1, "angle_from_the_leaving_atom": 114}, {"atoms": "Si2–F7", "group": "F", "length_ang": 2.244, "bond_order": 0.19, "charge": -0.61, "hydrogen_bonds_accepted": 1, "angle_from_the_leaving_atom": 83}], "other_changing_bonds": [{"atoms": "F7–H14", "length_ang": 1.236, "bond_order": 0.32}, {"atoms": "O8–H14", "length_ang": 1.125, "bond_order": 0.5}]}, {"point": "intermediate 1", "what": "an adduct", "molecules": "Si₂H₄O₂F₃⁻ + H₃O⁺ + H₂O", "free_energy_at_25_C_kJ_per_mol": {"ωB97M-V": 17.8, "PBE0-D3(BJ)": 19.5, "r²SCAN-D4": 8.7, "LC-ωPBE-D3(BJ)": 21.2, "CCSD(T)": 28.1, "ωB97M-V in C-PCM": 33.4}, "energy_without_thermal_terms_by_ωB97M-V_kJ_per_mol": -48.7, "centre": "Si2", "centre's_charge": 2.01, "centre's_neighbours": [{"atoms": "Si2–O5", "group": "O(Si), which leaves", "length_ang": 1.65, "bond_order": 0.69, "charge": -1.03, "hydrogen_bonds_accepted": 0}, {"atoms": "Si2–O1", "group": "OH", "length_ang": 1.689, "bond_order": 0.65, "charge": -0.84, "hydrogen_bonds_accepted": 1, "angle_from_the_leaving_atom": 121}, {"atoms": "Si2–F3", "group": "F", "length_ang": 1.692, "bond_order": 0.52, "charge": -0.65, "hydrogen_bonds_accepted": 0, "angle_from_the_leaving_atom": 92}, {"atoms": "Si2–F4", "group": "F", "length_ang": 1.637, "bond_order": 0.6, "charge": -0.6, "hydrogen_bonds_accepted": 0, "angle_from_the_leaving_atom": 118}, {"atoms": "Si2–F7", "group": "F", "length_ang": 1.726, "bond_order": 0.47, "charge": -0.62, "hydrogen_bonds_accepted": 1, "angle_from_the_leaving_atom": 92}]}, {"point": "saddle 2", "what": "Between the two ends of its descents, H10 moves from O8 to O5.", "unstable_mode_per_cm": "446i", "that_mode_mostly_changes": ["O8–H10", "O5–H10"], "free_energy_at_25_C_kJ_per_mol": {"ωB97M-V": 24.9, "PBE0-D3(BJ)": 26.2, "r²SCAN-D4": 15.9, "LC-ωPBE-D3(BJ)": 27.6, "CCSD(T)": 33.3, "ωB97M-V in C-PCM": 33.3}, "energy_without_thermal_terms_by_ωB97M-V_kJ_per_mol": -30.3, "note": "By ωB97M-V, with the thermal terms, it lies under a neighbouring minimum, and so is no barrier from that side.", "centre": "Si2", "centre's_charge": 2.02, "centre's_neighbours": [{"atoms": "Si2–O5", "group": "OH(Si), which leaves", "length_ang": 1.821, "bond_order": 0.46, "charge": -0.9, "hydrogen_bonds_accepted": 0}, {"atoms": "Si2–O1", "group": "OH", "length_ang": 1.65, "bond_order": 0.73, "charge": -0.9, "hydrogen_bonds_accepted": 0, "angle_from_the_leaving_atom": 87}, {"atoms": "Si2–F3", "group": "F", "length_ang": 1.638, "bond_order": 0.58, "charge": -0.59, "hydrogen_bonds_accepted": 1, "angle_from_the_leaving_atom": 89}, {"atoms": "Si2–F4", "group": "F", "length_ang": 1.628, "bond_order": 0.6, "charge": -0.6, "hydrogen_bonds_accepted": 0, "angle_from_the_leaving_atom": 88}, {"atoms": "Si2–F7", "group": "F", "length_ang": 1.678, "bond_order": 0.55, "charge": -0.63, "hydrogen_bonds_accepted": 0, "angle_from_the_leaving_atom": 179}], "other_changing_bonds": [{"atoms": "O5–H10", "length_ang": 1.176, "bond_order": 0.44}, {"atoms": "O8–H10", "length_ang": 1.243, "bond_order": 0.38}], "other_imaginary_modes_counted_as_real_per_cm": ["14i"]}, {"point": "intermediate 2", "what": "an adduct", "molecules": "Si₂H₅O₂F₃ + 2 H₂O", "free_energy_at_25_C_kJ_per_mol": {"ωB97M-V": 26.5, "PBE0-D3(BJ)": 30.0, "r²SCAN-D4": 21.0, "LC-ωPBE-D3(BJ)": 30.8, "CCSD(T)": 33.1, "ωB97M-V in C-PCM": 32.4}, "energy_without_thermal_terms_by_ωB97M-V_kJ_per_mol": -33.2, "centre": "Si2", "centre's_charge": 2.03, "centre's_neighbours": [{"atoms": "Si2–O5", "group": "OH(Si), which leaves", "length_ang": 1.854, "bond_order": 0.42, "charge": -0.86, "hydrogen_bonds_accepted": 0}, {"atoms": "Si2–O1", "group": "OH", "length_ang": 1.645, "bond_order": 0.74, "charge": -0.9, "hydrogen_bonds_accepted": 0, "angle_from_the_leaving_atom": 85}, {"atoms": "Si2–F3", "group": "F", "length_ang": 1.632, "bond_order": 0.59, "charge": -0.58, "hydrogen_bonds_accepted": 1, "angle_from_the_leaving_atom": 88}, {"atoms": "Si2–F4", "group": "F", "length_ang": 1.623, "bond_order": 0.61, "charge": -0.59, "hydrogen_bonds_accepted": 0, "angle_from_the_leaving_atom": 88}, {"atoms": "Si2–F7", "group": "F", "length_ang": 1.669, "bond_order": 0.56, "charge": -0.63, "hydrogen_bonds_accepted": 0, "angle_from_the_leaving_atom": 180}]}, {"point": "saddle 3", "what": "Between the two ends of its descents, Si2–O5 breaks.", "unstable_mode_per_cm": "106i", "that_mode_mostly_changes": ["Si2–O5"], "free_energy_at_25_C_kJ_per_mol": {"ωB97M-V": 31.8, "PBE0-D3(BJ)": 38.8, "r²SCAN-D4": 29.1, "LC-ωPBE-D3(BJ)": 41.3, "CCSD(T)": 36.5, "ωB97M-V in C-PCM": 37.1}, "energy_without_thermal_terms_by_ωB97M-V_kJ_per_mol": -29.9, "centre": "Si2", "centre's_charge": 2.06, "centre's_neighbours": [{"atoms": "Si2–O5", "group": "OH(Si), which leaves", "length_ang": 2.238, "bond_order": 0.23, "charge": -0.86, "hydrogen_bonds_accepted": 0}, {"atoms": "Si2–O1", "group": "OH", "length_ang": 1.602, "bond_order": 0.83, "charge": -0.93, "hydrogen_bonds_accepted": 0, "angle_from_the_leaving_atom": 87}, {"atoms": "Si2–F3", "group": "F", "length_ang": 1.608, "bond_order": 0.61, "charge": -0.57, "hydrogen_bonds_accepted": 0, "angle_from_the_leaving_atom": 79}, {"atoms": "Si2–F4", "group": "F", "length_ang": 1.629, "bond_order": 0.59, "charge": -0.61, "hydrogen_bonds_accepted": 0, "angle_from_the_leaving_atom": 173}, {"atoms": "Si2–F7", "group": "F", "length_ang": 1.604, "bond_order": 0.63, "charge": -0.58, "hydrogen_bonds_accepted": 0, "angle_from_the_leaving_atom": 80}]}, {"point": "the products' complex", "molecules": "SiH₃O₂F₃ + SiH₄O + H₂O", "free_energy_at_25_C_kJ_per_mol": {"ωB97M-V": 28.5, "PBE0-D3(BJ)": 29.7, "r²SCAN-D4": 21.4, "LC-ωPBE-D3(BJ)": 33.3, "CCSD(T)": 33.6, "ωB97M-V in C-PCM": 35.9}, "energy_without_thermal_terms_by_ωB97M-V_kJ_per_mol": -38.0, "centre": "Si2", "centre's_charge": 2.05, "centre's_neighbours": [{"atoms": "Si2–O5", "group": "OH(Si), which leaves", "length_ang": 3.878, "bond_order": 0, "charge": -0.89, "hydrogen_bonds_accepted": 1}, {"atoms": "Si2–O1", "group": "OH", "length_ang": 1.656, "bond_order": 0.71, "charge": -0.88, "hydrogen_bonds_accepted": 1}, {"atoms": "Si2–F3", "group": "F", "length_ang": 1.665, "bond_order": 0.56, "charge": -0.63, "hydrogen_bonds_accepted": 0}, {"atoms": "Si2–F4", "group": "F", "length_ang": 1.621, "bond_order": 0.61, "charge": -0.59, "hydrogen_bonds_accepted": 0}, {"atoms": "Si2–F7", "group": "F", "length_ang": 1.621, "bond_order": 0.61, "charge": -0.59, "hydrogen_bonds_accepted": 0}, {"atoms": "Si2–O8", "group": "OH₂", "length_ang": 1.863, "bond_order": 0.42, "charge": -0.71, "hydrogen_bonds_accepted": 0}]}], "barrier": {"at_25_C_kJ_per_mol": {"ωB97M-V": 35.4, "PBE0-D3(BJ)": 38.8, "r²SCAN-D4": 29.1, "LC-ωPBE-D3(BJ)": 41.3, "CCSD(T)": 47.7, "ωB97M-V in C-PCM": 47.9}, "range_over_the_methods_kJ_per_mol": 18.8, "that_range_as_percent_of_ωB97M-V's_barrier": 53, "by_ωB97M-V_it_runs": "from the separate reactants to saddle 1", "its_parts_by_ωB97M-V_kJ_per_mol": {"energy_in_a_vacuum": -19.2, "the_continuum": -2.7, "zero_point_energy": 6.0, "thermal_enthalpy": -2.4, "minus_T_times_entropy": 53.6}, "the_same_rise_by_the_structures'_B3LYP-D4_kJ_per_mol": 43.6}, "rates": [{"celsius": 25, "barrier_by_ωB97M-V_kJ_per_mol": 35.4, "log10_of_the_rate_per_second_with_1_mol_per_L_of_etchant": {"ωB97M-V": 6.6, "PBE0-D3(BJ)": 6.0, "r²SCAN-D4": 7.7, "LC-ωPBE-D3(BJ)": 5.6, "CCSD(T)": 4.4, "ωB97M-V in C-PCM": 4.4}, "log10_of_the_dilute_rate_constant_from_the_separate_reactants_by_ωB97M-V_L_per_mol_s": 6.6}, {"celsius": 80, "barrier_by_ωB97M-V_kJ_per_mol": 45.3, "log10_of_the_rate_per_second_with_1_mol_per_L_of_etchant": {"ωB97M-V": 6.2, "PBE0-D3(BJ)": 5.7, "r²SCAN-D4": 7.1, "LC-ωPBE-D3(BJ)": 5.3, "CCSD(T)": 4.3, "ωB97M-V in C-PCM": 4.3}}], "net_reaction": {"about": "That bond's reaction with the neutral reagent, between separate molecules in the continuum with no explicit water, each at 1 mol/L but for water, which is pure. Against eight measured equilibria, ωB97M-V's net reactions are 28 kJ/mol (109%) too favourable for the four in which HF replaces a borate's OH, and 6 (47%) off on average for the rest. Against the NBS tables (Wagman et al., J. Phys. Chem. Ref. Data 11, Suppl. 2, 1982), ωB97M-V in SMD hydrates a lone HF 14 kJ/mol (43%) too weakly, and a water 4 kJ/mol (16%) too strongly, which by itself makes the side with HF too high.", "smiles": "F + O[Si](F)(F)O[SiH3] >> O[SiH3] + O[Si](F)(F)F", "free_energy_at_25_C_kJ_per_mol": {"ωB97M-V": -18.7, "PBE0-D3(BJ)": -17.5, "r²SCAN-D4": -22.7, "LC-ωPBE-D3(BJ)": -14.8, "CCSD(T)": -18.5, "ωB97M-V in C-PCM": -15.3}, "energy_without_thermal_terms_by_ωB97M-V_kJ_per_mol": -12.4}, "other_saddles_or_held_points": {"about": "These are the structures' own B3LYP-D4 energies, with no thermal terms, above the reactants' complex. None is on the paths above.", "list": [{"between": ["intermediate 1", "an adduct"], "is_a_saddle": true, "energy_kJ_per_mol": 29.7, "changing_bonds_ang": ["O–H 1.05", "Si–O 2.92", "O–H 1.47"]}, {"between": ["an adduct", "an adduct"], "is_a_saddle": true, "energy_kJ_per_mol": 30.5, "changing_bonds_ang": ["Si–O 3.24"]}, {"between": ["an adduct", "an adduct"], "is_a_saddle": true, "energy_kJ_per_mol": 40.2, "changing_bonds_ang": ["O–H 1.30", "O–H 1.13", "O–H 1.63"]}, {"between": ["intermediate 2", "an adduct"], "is_a_saddle": true, "energy_kJ_per_mol": 43.3, "changing_bonds_ang": ["Si–O 2.93"]}, {"between": ["the products' complex", "an adduct"], "is_a_saddle": true, "energy_kJ_per_mol": 44.8, "changing_bonds_ang": ["Si–O 2.68"]}]}, "starts_in_the_search": 10249, "series": ["Si–OSiH₃, with OH or F on the centre, in which what changes is the number of F groups on the centre", "Si(OH)F₂–OSiH₃ with each etchant"], "structures_ang": {"the separate cluster": ["O -1.799 0.250 1.042", "Si -0.204 0.268 1.256", "F 0.288 1.692 1.790", "F 0.234 -0.749 2.408", "O 0.548 -0.094 -0.092", "Si 0.784 -0.392 -1.704", "H -2.414 0.453 1.764", "H -0.520 -0.711 -2.328", "H 1.712 -1.537 -1.819", "H 1.371 0.819 -2.318"], "the reactants' complex": ["O -0.809 0.139 0.127", "Si -1.000 1.217 -1.038", "F -2.128 2.290 -0.668", "F -1.553 0.538 -2.376", "O 0.360 1.985 -1.353", "Si 1.977 2.270 -1.119", "F -0.090 -3.274 1.525", "O 1.331 -1.424 0.844", "O -2.341 -1.827 0.775", "H -1.482 -0.583 0.377", "H 2.732 1.599 -2.199", "H 2.186 3.733 -1.171", "H 2.375 1.733 0.202", "H 0.538 -2.520 1.269", "H 1.840 -1.045 1.579", "H 0.676 -0.733 0.585", "H -1.676 -2.457 1.124", "H -2.937 -1.641 1.519"], "saddle 1": ["O 1.780 -1.697 1.824", "Si 0.281 -1.333 1.307", "F -0.533 -2.459 2.153", "F -0.421 -0.031 1.951", "O -0.219 -1.675 -0.188", "Si 0.038 -1.313 -1.784", "F 1.446 0.269 0.255", "O 0.437 2.353 -0.206", "O -2.023 1.891 0.429", "H 2.481 -1.128 1.471", "H -0.392 0.071 -2.082", "H 1.461 -1.505 -2.141", "H -0.796 -2.263 -2.555", "H 0.935 1.366 0.003", "H 0.529 2.554 -1.153", "H -0.559 2.223 -0.019", "H -2.551 1.533 -0.303", "H -1.896 1.143 1.037"], "intermediate 1": ["O 0.923 1.589 -0.364", "Si -0.389 1.532 0.698", "F 0.328 2.724 1.662", "F -1.684 2.507 0.465", "O -0.437 0.458 1.950", "Si -0.921 -1.104 2.163", "F -1.118 0.397 -0.378", "O -0.286 -1.647 -1.944", "O 1.765 -0.212 -1.924", "H 1.625 2.205 -0.100", "H -0.146 -2.021 1.292", "H -2.368 -1.261 1.879", "H -0.664 -1.446 3.582", "H -0.733 -1.685 -2.805", "H -0.807 -1.019 -1.398", "H 2.509 -0.677 -1.500", "H 1.447 0.541 -1.277", "H 0.956 -0.883 -2.001"], "saddle 2": ["O 0.993 -1.249 2.076", "Si 1.334 -0.582 0.606", "F 1.408 1.037 0.372", "F 1.454 -1.438 -0.774", "O -0.464 -0.499 0.336", "Si -1.702 -0.826 1.432", "F 2.995 -0.652 0.839", "O -1.138 0.306 -1.842", "O 0.611 2.243 -2.127", "H -0.794 -0.131 -0.731", "H -1.719 -2.258 1.793", "H -2.940 -0.480 0.697", "H -1.573 0.028 2.630", "H 1.754 -1.462 2.636", "H -0.991 -0.373 -2.522", "H -0.514 1.070 -2.052", "H 1.046 2.126 -1.264", "H 0.240 3.140 -2.106"], "intermediate 2": ["O 0.987 -1.227 2.073", "Si 1.351 -0.555 0.616", "F 1.383 1.059 0.385", "F 1.450 -1.398 -0.767", "O -0.484 -0.491 0.355", "Si -1.718 -0.881 1.454", "F 3.003 -0.611 0.847", "O -1.200 0.358 -1.859", "O 0.694 2.232 -2.176", "H -0.797 -0.144 -0.613", "H -1.675 -2.320 1.777", "H -2.958 -0.558 0.716", "H -1.600 -0.040 2.660", "H 1.734 -1.447 2.649", "H -1.100 -0.320 -2.547", "H -0.548 1.078 -2.084", "H 1.095 2.113 -1.297", "H 0.385 3.152 -2.189"], "saddle 3": ["O -1.289 0.053 -1.631", "Si -2.012 -0.693 -0.412", "F -1.713 -2.246 -0.119", "F -3.488 -0.906 -1.067", "O -0.060 -0.563 0.674", "Si 1.128 -1.745 0.691", "F -2.477 0.144 0.875", "O 0.760 1.934 1.086", "O 1.095 1.212 -1.596", "H -0.370 0.447 -1.586", "H 0.733 -2.818 1.629", "H 2.386 -1.104 1.137", "H 1.284 -2.298 -0.673", "H 0.216 0.370 0.902", "H 1.481 2.053 1.725", "H 0.080 2.580 1.338", "H 1.138 1.926 -2.250", "H 1.109 1.657 -0.722"], "the products' complex": ["O -1.376 -0.552 -0.546", "Si -1.584 0.933 -1.250", "F -1.816 0.338 -2.787", "F -0.286 1.789 -1.707", "O 0.829 -1.155 0.954", "Si 1.974 -2.180 0.323", "F -3.048 1.631 -1.233", "O -1.333 1.728 0.416", "O 0.903 1.485 1.578", "H -1.490 -1.304 -1.149", "H 3.106 -2.160 1.275", "H 1.436 -3.558 0.197", "H 2.422 -1.715 -1.014", "H 1.070 0.523 1.419", "H -2.018 1.573 1.089", "H -0.407 1.661 0.886", "H 0.004 -0.992 0.433", "H 1.614 1.956 1.115"]}, "run_times": ["search by a learned potential (OrbMol-v2) plus a model of solvation, 2 runs (8 to 18 atoms): 125 to 1,217 s each on 16 vCPUs (AMD EPYC).", "convergence of saddles, with the descents to their ends, by B3LYP-D4 in C-PCM water, in PySCF, 8 runs (18 atoms): 253 to 960 s each on 8 vCPUs (AMD EPYC, Intel Xeon).", "relaxation of the lowest candidates by B3LYP-D4 in C-PCM water, in PySCF, 4 runs (18 atoms): 208 to 299 s each on 8 vCPUs (AMD EPYC).", "vibrations by B3LYP-D4 in C-PCM water, in PySCF, 7 runs (18 atoms): 204 to 388 s each on 16 vCPUs (AMD EPYC, Intel Xeon).", "def2-TZVPD single points in PySCF, in four functionals in SMD water, and in ωB97M-V also in C-PCM and a vacuum, 16 runs (2 to 18 atoms): 11 to 427 s each on 4 vCPUs (AMD EPYC, Intel Xeon).", "search by a learned potential (OrbMol-v2) plus a model of solvation, 4 runs (2 to 10 atoms): 11 to 237 s each on 4 vCPUs (AMD EPYC, Intel Xeon).", "relaxation of the lowest candidates by B3LYP-D4 in C-PCM water, in PySCF, 5 runs (2 to 10 atoms): 12 to 294 s each on 4 vCPUs (AMD EPYC).", "vibrations by B3LYP-D4 in C-PCM water, in PySCF, 5 runs (2 to 10 atoms): 7 to 150 s each on 4 vCPUs (AMD EPYC, Intel Xeon)."]}